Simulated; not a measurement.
{"formula": "NiZrSe2", "space_group": "P2/m", "property": "Bader charges", "method": {"name": "r²SCAN, with Bader's analysis of the density", "program": "our DFT code", "known_error": "In our tests on over 100 crystals, our DFT code's and VASP's mean charges of an element differed by 0.01 e in the median, and by about 0.3 e at most, in perchlorates, where our DFT code's match a calculation with all the electrons."}, "notes": ["A Bader charge is not an oxidation state: in a salt it's usually smaller, and in an alloy it also counts how the atoms share the space.", "Our own script averages the atoms' charges, and gives any maximum of the density on a bond between two like atoms of a non-metal or metalloid to those atoms.", "Electrons between the atoms, as in an electride, count as an atom's unless the density has a maximum there."], "values": {"mean_charges_e": {"Ni": 0.14, "Zr": 1.84, "Se": -0.99}, "mean_basin_volumes_Å3": {"Ni": 13.0, "Zr": 13.7, "Se": 25.4}}, "structure": {"cell": {"a": 6.097, "b": 3.864, "c": 6.59, "beta": 91.28}, "sites": [["Ni", "2m", 0.3299, 0, 0.3442], ["Zr", "1a", 0, 0, 0], ["Zr", "1f", 0, 0.5, 0.5], ["Se", "2m", 0.2668, 0, 0.6855], ["Se", "2n", 0.2641, 0.5, 0.1629]], "relaxed_in": "r²SCAN", "starting_structure": "a calculated one from the Alexandria database"}, "ground_state": {"method": "r²SCAN", "program": "our DFT code", "energy_above_hull_meV_per_atom": 97, "magnetic_order": "none"}, "run_times": {"this_property": ["Our DFT code, r²SCAN single point with Bader charges (8 atoms, 560 k-points): 17 s on 16 vCPUs (AMD EPYC)."]}}